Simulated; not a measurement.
{"formula": "SrBiO3", "space_group": "R-3", "property": "spin–orbit splittings at the band edges", "method": {"name": "r²SCAN with spin–orbit coupling", "program": "dft", "known_error": "In our tests on 11 semiconductors with no atom heavier than tellurium, r²SCAN's split-off energies were typically 5% under the measured ones (in Carrier and Wei, arXiv:cond-mat/0403409), while its gaps are usually too narrow, and its spin splittings have had only one test against measurement (Sakano et al., arXiv:1205.3005)."}, "notes": ["The bands, and so the gap, were made self-consistent with spin–orbit coupling, with no atom moved.", "The crystal has an inversion, which with time reversal keeps every level twofold, so no band's spins are split.", "Coordinates of k are in the reciprocal axes of the conventional cell."], "structure": {"cell": {"a": 6.104, "c": 14.571}, "sites": [["Sr", "6c", 0, 0, 0.2382], ["Bi", "3a", 0, 0, 0], ["Bi", "3b", 0, 0, 0.5], ["O", "18f", 0.0258, 0.4198, 0.7513]], "relaxed_in": "r²SCAN", "starting_structure": "a guess, made by putting other elements into another crystal's structure, and relaxing or resizing it with learned potentials"}, "values": {"r²SCAN_gap_without_the_coupling_eV": 0.86, "r²SCAN_gap_with_the_coupling_eV": 0.78, "valence_top_at": "near k = (0.19, 0.31, 1.34)", "conduction_bottom_at": "zone-boundary point k = (0.5, 0, 0.5)", "valence_spin_splitting_meV": 0, "valence_spin_splitting_coefficient_α_eV_Å": 0, "conduction_spin_splitting_meV": 0, "conduction_spin_splitting_coefficient_α_eV_Å": 0}, "ground_state": {"method": "r²SCAN", "program": "dft", "energy_above_hull_meV_per_atom": 23, "magnetic_order": "none"}, "notes_on_the_results": {"notes": ["Without the coupling, neither edge is a threefold level that lies clear of the other bands, so no split-off energy is given.", "The remaining notes are on the crystal's structure and ground state.", "The crystal lies 23 meV per atom above another structure of this formula, a measured one (COD 1008815) in space group P2_1/c.", "At its size, the gap in r²SCAN is typically 20 to 40% too narrow, by our tests, and can be under half the real one."]}, "run_times": {"this_property": ["r²SCAN+SOC single point with band energies (10 atoms, 98 k-points, with a search for the band edges over many further k-points): 26 s on 16 vCPUs (AMD EPYC)."]}}